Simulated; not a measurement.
{"formula": "Ti8CuSn2", "space_group": "C2/m", "property": "altermagnetism and spin splitting", "method": {"name": "r²SCAN", "program": "dft", "known_error": "Its classing of a given order agreed with a second analysis for all 137 antiferromagnets in our tests, so it is as sure as the calculated order and structure."}, "notes": ["The values leave out spin–orbit coupling.", "The remaining notes are on the crystal's structure and ground state.", "r²SCAN can give a metal moments that are too large, or that the real one lacks, and can choose the wrong order."], "structure": {"cell": {"a": 15.328, "b": 4.607, "c": 5.434, "beta": 89.81}, "sites": [["Ti", "4i", 0.0836, 0, 0.5729], ["Ti", "4i", 0.1623, 0, 0.1278], ["Ti", "4i", 0.2696, 0, 0.6584], ["Ti", "4i", 0.4578, 0, 0.7232], ["Cu", "2a", 0, 0, 0], ["Sn", "4i", 0.3499, 0, 0.1817]], "relaxed_in": "r²SCAN", "starting_structure": "a calculated one from the Alexandria database"}, "values": {"is_altermagnet": false, "largest_spin_moment_within_a_sphere_μB": 0.84}, "ground_state": {"method": "r²SCAN", "program": "dft", "energy_above_hull_meV_per_atom": 55, "magnetic_order": "antiferromagnetic"}, "notes_on_the_results": {"notes": ["In the calculated order, spins are parallel out to 2.78 Å, and opposed in all of the Ti3–Ti4 pairs at 2.91 Å and in all of the Ti3–Ti3 pairs at 2.94 Å. That leaves out the Ti atoms with smaller moments. An element's sites are numbered as they come in the structure. The real crystal's pattern can be another.", "It isn't an altermagnet, since a translation takes one spin's atoms to the other's, which makes the two spins' bands the same at every k-point. None of the orders that were searched is one."]}}